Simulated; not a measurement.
{"series": "Monolayers of α-In₂Se₃'s type, with S–In–X–In–Se from the bottom", "what_changes": "the element X", "about": "These values are gathered from the members' own records, and the series may have further members that aren't given here. A pair of members is compared in the methods that have both. The methods disagree on it if two put it in opposite orders, each by more than any stated margin, and it's otherwise too close to tell if one is within that margin. Signs are counted likewise. A percentage is null where the mean size is within the margin. Agreement between methods doesn't show that they're right.", "quantities": [{"quantity": "the size of the polarisation, in pC/m", "methods_and_checks": ["Plane-wave PAW DFT in VASP, for free-standing layers with static nuclei, each in its method's own structure. Any values in HSE06 or the RPA are instead single points on the r²SCAN+rVV10 structures. Each layer's type of structure is assumed, and it may never have been made in that form. The cell is hexagonal, with 5 atoms. In the polar form the planes are stacked as AbBcA from the bottom, so that the lower metal is fourfold and the upper one sixfold, and reversal swaps those. The polar shift is the middle anion's height over the metals' mean. A metal counts as sixfold if its second distance to that anion is under 1.38 times its first, unless both metals' are over 1.3 times and they have slid over 0.3 of the lattice constant from the stacking AbCaB. The barrier is the top of the path over the polar form, with that form's lattice held. Polarisations, energies and gaps weren't checked against measurements. r²SCAN+rVV10's polar displacements are 21% off those measured in bulk crystals."], "members": [{"member": "In₂SSe₂ (S–In–Se–In–Se from the bottom)", "note": "In r²SCAN+rVV10, r²SCAN, PBEsol and LDA another form lies lower. In r²SCAN+rVV10, PBEsol and LDA its path has a deeper well, and so a climb that is greater than the barrier. Its two polarities differ, and r²SCAN+rVV10's barrier back is 25 meV. In PBEsol and LDA its energies are single points with 18×18 k-points, which is finer than in most cases. Its own record lists a doubt.", "r²SCAN+rVV10": 11.27, "r²SCAN": 11.15, "PBEsol": 9.77, "LDA": 10.08, "HSE06": 11.54}, {"member": "In₂S₂Se (S–In–S–In–Se from the bottom)", "note": "In r²SCAN+rVV10, r²SCAN, PBEsol and LDA another form lies lower. In LDA its path has a deeper well, and so a climb that is greater than the barrier. Its two polarities differ, and r²SCAN+rVV10's barrier back is 38 meV. In PBEsol and LDA its energies are single points with 18×18 k-points, which is finer than in most cases.", "r²SCAN+rVV10": 12.64, "r²SCAN": 12.46, "PBEsol": 11.18, "LDA": 11.54, "HSE06": 12.99}], "agreement": {"margin": 0.1, "all methods": {"on_each_member's_sign": {"agree": 2, "disagree": 0}, "on_each_pair's_order": {"agree": 1, "disagree": 0}}, "r²SCAN against r²SCAN+rVV10": {"on_each_member's_sign": {"agree": 2, "disagree": 0}, "on_each_pair's_order": {"agree": 1, "disagree": 0}, "mean_difference": -0.15, "mean_absolute_difference_as_percent_of_the_mean_size": 1.3, "mean_absolute_difference_in_changes_between_members_as_percent_of_their_mean_size": 4.4}, "PBEsol against r²SCAN+rVV10": {"on_each_member's_sign": {"agree": 2, "disagree": 0}, "on_each_pair's_order": {"agree": 1, "disagree": 0}, "mean_difference": -1.48, "mean_absolute_difference_as_percent_of_the_mean_size": 12.4, "mean_absolute_difference_in_changes_between_members_as_percent_of_their_mean_size": 2.9}, "LDA against r²SCAN+rVV10": {"on_each_member's_sign": {"agree": 2, "disagree": 0}, "on_each_pair's_order": {"agree": 1, "disagree": 0}, "mean_difference": -1.15, "mean_absolute_difference_as_percent_of_the_mean_size": 9.6, "mean_absolute_difference_in_changes_between_members_as_percent_of_their_mean_size": 6.6}, "HSE06 against r²SCAN+rVV10": {"on_each_member's_sign": {"agree": 2, "disagree": 0}, "on_each_pair's_order": {"agree": 1, "disagree": 0}, "mean_difference": 0.31, "mean_absolute_difference_as_percent_of_the_mean_size": 2.6, "mean_absolute_difference_in_changes_between_members_as_percent_of_their_mean_size": 5.8}}}, {"quantity": "the barrier to uniform reversal with the lattice held, in meV per cell", "methods_and_checks": ["Plane-wave PAW DFT in VASP, for free-standing layers with static nuclei, each in its method's own structure. Any values in HSE06 or the RPA are instead single points on the r²SCAN+rVV10 structures. Each layer's type of structure is assumed, and it may never have been made in that form. The cell is hexagonal, with 5 atoms. In the polar form the planes are stacked as AbBcA from the bottom, so that the lower metal is fourfold and the upper one sixfold, and reversal swaps those. The polar shift is the middle anion's height over the metals' mean. A metal counts as sixfold if its second distance to that anion is under 1.38 times its first, unless both metals' are over 1.3 times and they have slid over 0.3 of the lattice constant from the stacking AbCaB. The barrier is the top of the path over the polar form, with that form's lattice held. Polarisations, energies and gaps weren't checked against measurements. r²SCAN+rVV10's polar displacements are 21% off those measured in bulk crystals."], "members": [{"member": "In₂SSe₂ (S–In–Se–In–Se from the bottom)", "note": "In r²SCAN+rVV10, r²SCAN, PBEsol and LDA another form lies lower. In r²SCAN+rVV10, PBEsol and LDA its path has a deeper well, and so a climb that is greater than the barrier. Its two polarities differ, and r²SCAN+rVV10's barrier back is 25 meV. In PBEsol and LDA its energies are single points with 18×18 k-points, which is finer than in most cases. Its own record lists a doubt.", "r²SCAN+rVV10": 31.81, "r²SCAN": 47.71, "PBEsol": 36.3, "LDA": 33.31, "HSE06": 56.4}, {"member": "In₂S₂Se (S–In–S–In–Se from the bottom)", "note": "In r²SCAN+rVV10, r²SCAN, PBEsol and LDA another form lies lower. In LDA its path has a deeper well, and so a climb that is greater than the barrier. Its two polarities differ, and r²SCAN+rVV10's barrier back is 38 meV. In PBEsol and LDA its energies are single points with 18×18 k-points, which is finer than in most cases.", "r²SCAN+rVV10": 36.99, "r²SCAN": 62.13, "PBEsol": 44.79, "LDA": 39.66, "HSE06": 87.15}], "agreement": {"margin": 0.5, "all methods": {"on_each_member's_sign": {"agree": 2, "disagree": 0}, "on_each_pair's_order": {"agree": 1, "disagree": 0}}, "r²SCAN against r²SCAN+rVV10": {"on_each_member's_sign": {"agree": 2, "disagree": 0}, "on_each_pair's_order": {"agree": 1, "disagree": 0}, "mean_difference": 20.5, "mean_absolute_difference_as_percent_of_the_mean_size": 59.7, "mean_absolute_difference_in_changes_between_members_as_percent_of_their_mean_size": 178.4}, "PBEsol against r²SCAN+rVV10": {"on_each_member's_sign": {"agree": 2, "disagree": 0}, "on_each_pair's_order": {"agree": 1, "disagree": 0}, "mean_difference": 6.14, "mean_absolute_difference_as_percent_of_the_mean_size": 17.9, "mean_absolute_difference_in_changes_between_members_as_percent_of_their_mean_size": 63.9}, "LDA against r²SCAN+rVV10": {"on_each_member's_sign": {"agree": 2, "disagree": 0}, "on_each_pair's_order": {"agree": 1, "disagree": 0}, "mean_difference": 2.08, "mean_absolute_difference_as_percent_of_the_mean_size": 6.1, "mean_absolute_difference_in_changes_between_members_as_percent_of_their_mean_size": 22.6}, "HSE06 against r²SCAN+rVV10": {"on_each_member's_sign": {"agree": 2, "disagree": 0}, "on_each_pair's_order": {"agree": 1, "disagree": 0}, "mean_difference": 37.4, "mean_absolute_difference_as_percent_of_the_mean_size": 108.6, "mean_absolute_difference_in_changes_between_members_as_percent_of_their_mean_size": 493.6}}}, {"quantity": "the energy with sixfold metals and the middle anion centred (AbCaB) over the polar form's, on that form's lattice, in meV per cell", "methods_and_checks": ["Plane-wave PAW DFT in VASP, for free-standing layers with static nuclei, each in its method's own structure. Any values in HSE06 or the RPA are instead single points on the r²SCAN+rVV10 structures. Each layer's type of structure is assumed, and it may never have been made in that form. The cell is hexagonal, with 5 atoms. In the polar form the planes are stacked as AbBcA from the bottom, so that the lower metal is fourfold and the upper one sixfold, and reversal swaps those. The polar shift is the middle anion's height over the metals' mean. A metal counts as sixfold if its second distance to that anion is under 1.38 times its first, unless both metals' are over 1.3 times and they have slid over 0.3 of the lattice constant from the stacking AbCaB. The barrier is the top of the path over the polar form, with that form's lattice held. Polarisations, energies and gaps weren't checked against measurements. r²SCAN+rVV10's polar displacements are 21% off those measured in bulk crystals."], "members": [{"member": "In₂SSe₂ (S–In–Se–In–Se from the bottom)", "note": "In r²SCAN+rVV10, r²SCAN, PBEsol and LDA another form lies lower. In r²SCAN+rVV10, PBEsol and LDA its path has a deeper well, and so a climb that is greater than the barrier. Its two polarities differ, and r²SCAN+rVV10's barrier back is 25 meV. In PBEsol and LDA its energies are single points with 18×18 k-points, which is finer than in most cases. Its own record lists a doubt.", "r²SCAN+rVV10": 24.33, "r²SCAN": 84.56, "PBEsol": 6.11, "LDA": -20.53, "HSE06": 131.92}, {"member": "In₂S₂Se (S–In–S–In–Se from the bottom)", "note": "In r²SCAN+rVV10, r²SCAN, PBEsol and LDA another form lies lower. In LDA its path has a deeper well, and so a climb that is greater than the barrier. Its two polarities differ, and r²SCAN+rVV10's barrier back is 38 meV. In PBEsol and LDA its energies are single points with 18×18 k-points, which is finer than in most cases.", "r²SCAN+rVV10": 89.08, "r²SCAN": 152.73, "PBEsol": 86.1, "LDA": 55.25, "HSE06": 207.86}], "agreement": {"margin": 0.5, "all methods": {"on_each_member's_sign": {"agree": 1, "disagree": 1}, "on_each_pair's_order": {"agree": 1, "disagree": 0}}, "r²SCAN against r²SCAN+rVV10": {"on_each_member's_sign": {"agree": 2, "disagree": 0}, "on_each_pair's_order": {"agree": 1, "disagree": 0}, "mean_difference": 61.9, "mean_absolute_difference_as_percent_of_the_mean_size": 109.2, "mean_absolute_difference_in_changes_between_members_as_percent_of_their_mean_size": 5.3}, "PBEsol against r²SCAN+rVV10": {"on_each_member's_sign": {"agree": 2, "disagree": 0}, "on_each_pair's_order": {"agree": 1, "disagree": 0}, "mean_difference": -10.6, "mean_absolute_difference_as_percent_of_the_mean_size": 18.7, "mean_absolute_difference_in_changes_between_members_as_percent_of_their_mean_size": 23.5}, "LDA against r²SCAN+rVV10": {"on_each_member's_sign": {"agree": 1, "disagree": 1}, "on_each_pair's_order": {"agree": 1, "disagree": 0}, "mean_difference": -39.3, "mean_absolute_difference_as_percent_of_the_mean_size": 69.4, "mean_absolute_difference_in_changes_between_members_as_percent_of_their_mean_size": 17.0}, "HSE06 against r²SCAN+rVV10": {"on_each_member's_sign": {"agree": 2, "disagree": 0}, "on_each_pair's_order": {"agree": 1, "disagree": 0}, "mean_difference": 113.0, "mean_absolute_difference_as_percent_of_the_mean_size": 199.6, "mean_absolute_difference_in_changes_between_members_as_percent_of_their_mean_size": 17.3}}}, {"quantity": "the polar shift, in Å", "methods_and_checks": ["Plane-wave PAW DFT in VASP, for free-standing layers with static nuclei, each in its method's own structure. Any values in HSE06 or the RPA are instead single points on the r²SCAN+rVV10 structures. Each layer's type of structure is assumed, and it may never have been made in that form. The cell is hexagonal, with 5 atoms. In the polar form the planes are stacked as AbBcA from the bottom, so that the lower metal is fourfold and the upper one sixfold, and reversal swaps those. The polar shift is the middle anion's height over the metals' mean. A metal counts as sixfold if its second distance to that anion is under 1.38 times its first, unless both metals' are over 1.3 times and they have slid over 0.3 of the lattice constant from the stacking AbCaB. The barrier is the top of the path over the polar form, with that form's lattice held. Polarisations, energies and gaps weren't checked against measurements. r²SCAN+rVV10's polar displacements are 21% off those measured in bulk crystals."], "members": [{"member": "In₂SSe₂ (S–In–Se–In–Se from the bottom)", "note": "In r²SCAN+rVV10, r²SCAN, PBEsol and LDA another form lies lower. In r²SCAN+rVV10, PBEsol and LDA its path has a deeper well, and so a climb that is greater than the barrier. Its two polarities differ, and r²SCAN+rVV10's barrier back is 25 meV. In PBEsol and LDA its energies are single points with 18×18 k-points, which is finer than in most cases. Its own record lists a doubt.", "r²SCAN+rVV10": 0.402, "r²SCAN": 0.404, "PBEsol": 0.419, "LDA": 0.416}, {"member": "In₂S₂Se (S–In–S–In–Se from the bottom)", "note": "In r²SCAN+rVV10, r²SCAN, PBEsol and LDA another form lies lower. In LDA its path has a deeper well, and so a climb that is greater than the barrier. Its two polarities differ, and r²SCAN+rVV10's barrier back is 38 meV. In PBEsol and LDA its energies are single points with 18×18 k-points, which is finer than in most cases.", "r²SCAN+rVV10": 0.391, "r²SCAN": 0.391, "PBEsol": 0.406, "LDA": 0.406}], "agreement": {"margin": 0.01, "all methods": {"on_each_member's_sign": {"agree": 2, "disagree": 0}, "on_each_pair's_order": {"agree": 0, "disagree": 0, "too_close_to_tell": 1}}, "r²SCAN against r²SCAN+rVV10": {"on_each_member's_sign": {"agree": 2, "disagree": 0}, "on_each_pair's_order": {"agree": 1, "disagree": 0}, "mean_difference": 0.001, "mean_absolute_difference_as_percent_of_the_mean_size": 0.3, "mean_absolute_difference_in_changes_between_members_as_percent_of_their_mean_size": 18.2}, "PBEsol against r²SCAN+rVV10": {"on_each_member's_sign": {"agree": 2, "disagree": 0}, "on_each_pair's_order": {"agree": 1, "disagree": 0}, "mean_difference": 0.016, "mean_absolute_difference_as_percent_of_the_mean_size": 4.0, "mean_absolute_difference_in_changes_between_members_as_percent_of_their_mean_size": 18.2}, "LDA against r²SCAN+rVV10": {"on_each_member's_sign": {"agree": 2, "disagree": 0}, "on_each_pair's_order": {"agree": 0, "disagree": 0, "too_close_to_tell": 1}, "mean_difference": 0.0145, "mean_absolute_difference_as_percent_of_the_mean_size": 3.7, "mean_absolute_difference_in_changes_between_members_as_percent_of_their_mean_size": 9.1}}}, {"quantity": "the gap, in eV", "methods_and_checks": ["Plane-wave PAW DFT in VASP, for free-standing layers with static nuclei, each in its method's own structure. Any values in HSE06 or the RPA are instead single points on the r²SCAN+rVV10 structures. Each layer's type of structure is assumed, and it may never have been made in that form. The cell is hexagonal, with 5 atoms. In the polar form the planes are stacked as AbBcA from the bottom, so that the lower metal is fourfold and the upper one sixfold, and reversal swaps those. The polar shift is the middle anion's height over the metals' mean. A metal counts as sixfold if its second distance to that anion is under 1.38 times its first, unless both metals' are over 1.3 times and they have slid over 0.3 of the lattice constant from the stacking AbCaB. The barrier is the top of the path over the polar form, with that form's lattice held. Polarisations, energies and gaps weren't checked against measurements. r²SCAN+rVV10's polar displacements are 21% off those measured in bulk crystals."], "members": [{"member": "In₂SSe₂ (S–In–Se–In–Se from the bottom)", "note": "In r²SCAN+rVV10, r²SCAN, PBEsol and LDA another form lies lower. In r²SCAN+rVV10, PBEsol and LDA its path has a deeper well, and so a climb that is greater than the barrier. Its two polarities differ, and r²SCAN+rVV10's barrier back is 25 meV. In PBEsol and LDA its energies are single points with 18×18 k-points, which is finer than in most cases. Its own record lists a doubt.", "r²SCAN+rVV10": 0.884, "r²SCAN": 0.884, "PBEsol": 0.5, "PBEsol with spin–orbit coupling": 0.438, "LDA": 0.45, "HSE06": 1.263}, {"member": "In₂S₂Se (S–In–S–In–Se from the bottom)", "note": "In r²SCAN+rVV10, r²SCAN, PBEsol and LDA another form lies lower. In LDA its path has a deeper well, and so a climb that is greater than the barrier. Its two polarities differ, and r²SCAN+rVV10's barrier back is 38 meV. In PBEsol and LDA its energies are single points with 18×18 k-points, which is finer than in most cases.", "r²SCAN+rVV10": 0.896, "r²SCAN": 0.92, "PBEsol": 0.513, "PBEsol with spin–orbit coupling": 0.387, "LDA": 0.452, "HSE06": 1.279}], "agreement": {"margin": 0.02, "all methods": {"on_each_member's_sign": {"agree": 2, "disagree": 0}, "on_each_pair's_order": {"agree": 0, "disagree": 1}}, "r²SCAN against r²SCAN+rVV10": {"on_each_member's_sign": {"agree": 2, "disagree": 0}, "on_each_pair's_order": {"agree": 0, "disagree": 0, "too_close_to_tell": 1}, "mean_difference": 0.012, "mean_absolute_difference_as_percent_of_the_mean_size": 1.3, "mean_absolute_difference_in_changes_between_members_as_percent_of_their_mean_size": null}, "PBEsol against r²SCAN+rVV10": {"on_each_member's_sign": {"agree": 2, "disagree": 0}, "on_each_pair's_order": {"agree": 0, "disagree": 0, "too_close_to_tell": 1}, "mean_difference": -0.384, "mean_absolute_difference_as_percent_of_the_mean_size": 43.1, "mean_absolute_difference_in_changes_between_members_as_percent_of_their_mean_size": null}, "PBEsol with spin–orbit coupling against r²SCAN+rVV10": {"on_each_member's_sign": {"agree": 2, "disagree": 0}, "on_each_pair's_order": {"agree": 0, "disagree": 0, "too_close_to_tell": 1}, "mean_difference": -0.478, "mean_absolute_difference_as_percent_of_the_mean_size": 53.7, "mean_absolute_difference_in_changes_between_members_as_percent_of_their_mean_size": null}, "LDA against r²SCAN+rVV10": {"on_each_member's_sign": {"agree": 2, "disagree": 0}, "on_each_pair's_order": {"agree": 0, "disagree": 0, "too_close_to_tell": 1}, "mean_difference": -0.439, "mean_absolute_difference_as_percent_of_the_mean_size": 49.3, "mean_absolute_difference_in_changes_between_members_as_percent_of_their_mean_size": null}, "HSE06 against r²SCAN+rVV10": {"on_each_member's_sign": {"agree": 2, "disagree": 0}, "on_each_pair's_order": {"agree": 0, "disagree": 0, "too_close_to_tell": 1}, "mean_difference": 0.381, "mean_absolute_difference_as_percent_of_the_mean_size": 42.8, "mean_absolute_difference_in_changes_between_members_as_percent_of_their_mean_size": null}}}]}